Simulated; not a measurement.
{"material": "RhTe on β-Ga₂O₃(100)", "family": "contacts to zinc oxide and gallium oxide", "design": {"semiconductor": "beta-Ga2O3", "face": "(100)", "contact": "RhTe"}, "name": "RhTe on β-Ga₂O₃(100)", "semiconductor": "beta-Ga2O3", "semiconductor_face": "(100)", "contact": "RhTe", "contact_structure": "relaxed from COD 4124647", "contact_space_group": "P6_3/mmc", "spin": "none, so any magnetic order is left out", "terminating_element": null, "segregated_element": null, "method": "Periodic cells of alternating semiconductor and contact, each with two interfaces and its own orientation of the contact, which takes the strain. The learned potential PET-MAD chose each cell's endings and arrangement. The DFT code then relaxed all but the semiconductor's middle in r²SCAN (PAW, 480 eV). A barrier joins r²SCAN's Fermi level to the bulk's HSE06 band edges through the electrostatic potential in that middle. It and the interface energy are means of the cell's two interfaces. The interface energy is against the bulk semiconductor and the strained contact, whose strain energy is the learned potential's, at the chemical potentials given, which are in the middle of any range that is left free, and against the pure element for any added atoms. That with no reservoir has each cell at the potentials that favour it least, of those that the two crystals allow. A relaxation has settled once its forces are under 0.12 eV/Å and the next step promises under 0.03 eV, or once they are under 0.35 eV/Å and two steps have gained under 0.03 eV.", "check_against_measurements": {"summary": "This method failed its comparison with measurements on such contacts. Against published electron barriers of 28 contacts on ZnO and β-Ga₂O₃, it was 0.57 eV off (root mean square), and 0.28 eV too low on average. The difference between two contacts was 0.75 eV off, which is worse than the 0.25 eV of predicting none, as it makes barriers vary with the metal far more than measured ones do. Compounds and interface energies are unchecked. That comparison came before the search was made to favour stoichiometric faces, and a rerun of most of its cases was still worse than predicting none. The calculated gaps of ZnO and β-Ga₂O₃ are only 2.50 and 4.19 eV, against a measured 3.35 (as quoted in Allen's thesis, University of Canterbury, 2008) and 4.88 (as quoted by Mock et al., Physical Review B 96, 245205, 2017), so hole barriers are probably too low. So these values are this method's, and aren't known to be a real contact's.", "properties": {}}, "notes": ["every interface is clean and at 0 K; the search lets the outer 3 to 4 Å of each crystal mix, which for a reactive metal can take up most or all of the contact, as that may be only 11 Å thick", "the search is short and can miss the lowest arrangement, and the barriers have no image lowering or band bending", "the k-mesh is shifted to leave out the zone's centre, so states at a band's very edge aren't sampled; a negative barrier means that the Fermi level lies in the band, and its size is rough", "in choosing the cells, any more or less O than a stoichiometric face has was priced at whichever end of the semiconductor's range of chemical potentials favours it least"], "caution": "Some of these results are doubtful; see the notes after them.", "electron_barrier_eV": 1.11, "hole_barrier_eV": 3.08, "hse06_band_gap_eV": 4.19, "interface_energy_J_per_m2": 0.73, "interface_energy_with_no_reservoir_J_per_m2": 0.9, "values_are": "means over the cells", "cells_without_a_result": 0, "barrier_standard_error_eV": 0.14, "barrier_standard_error_is": "from the 0.27 eV by which such a contact's cells usually scatter", "chemical_potentials_against_the_elements_eV": {"Ga": -2.61, "O": -1.74, "Rh": -0.34, "Te": -0.34}, "cells": [{"contact_face": "(10-10)", "contact_strains_percent": [1.8, 0.7], "area_angstrom2": 70.6, "formula": "Ga64O96Rh18Te24", "electron_barrier_eV": 1.07, "hole_barrier_eV": 3.11, "interface_energy_J_per_m2": 0.77, "k_mesh": [6, 2, 1], "largest_force_eV_per_angstrom": 0.065, "relaxation_settled": true, "thickest_mixed_layer_angstrom": 0.0, "contact_atoms": 42, "contact_atoms_over_3.6_angstrom_from_the_semiconductors": 36, "structure_from_the_learned_potential": {"lattice_angstrom": [[0.0, 5.808, 0.0], [-12.153, 0.0, 0.0], [2.516, 1.342, 39.322]], "species": ["Rh", "Rh", "Rh", "Rh", "Rh", "Rh", "Te", "Te", "Te", "Te", "Te", "Te", "O", "O", "O", "O", "O", "O", "O", "O", "Ga", "Ga", "Ga", "Ga", "Ga", "Ga", "Ga", "Ga", "O", "O", "O", "O", "O", "O", "O", "O", "Ga", "Ga", "Ga", "Ga", "Ga", "Ga", "Ga", "Ga", "O", "O", "O", "O", "O", "O", "O", "O", "O", "O", "O", "O", "O", "O", "O", "O", "Ga", "Ga", "Ga", "Ga", "Ga", "Ga", "Ga", "Ga", "O", "O", "O", "O", "O", "O", "O", "O", "Ga", "Ga", "Ga", "Ga", "Ga", "Ga", "Ga", "Ga", "O", "O", "O", "O", "O", "O", "O", "O", "O", "O", "O", "O", "O", "O", "O", "O", "Ga", "Ga", "Ga", "Ga", "Ga", "Ga", "Ga", "Ga", "O", "O", "O", "O", "O", "O", "O", "O", "Ga", "Ga", "Ga", "Ga", "Ga", "Ga", "Ga", "Ga", "O", "O", "O", "O", "O", "O", "O", "O", "O", "O", "O", "O", "O", "O", "O", "O", "Ga", "Ga", "Ga", "Ga", "Ga", "Ga", "Ga", "Ga", "O", "O", "O", "O", "O", "O", "O", "O", "Ga", "Ga", "Ga", "Ga", "Ga", "Ga", "Ga", "Ga", "O", "O", "O", "O", "O", "O", "O", "O", "Te", "Te", "Te", "Te", "Te", "Te", "Rh", "Rh", "Rh", "Rh", "Rh", "Rh", "Te", "Te", "Te", "Te", "Te", "Te", "Rh", "Rh", "Rh", "Rh", "Rh", "Rh", "Te", "Te", "Te", "Te", "Te", "Te"], "cartesian_positions_angstrom": [[-4.577, 4.458, -16.182], [-4.572, 1.468, -16.174], [-8.655, 4.446, -16.167], [-0.493, 4.445, -16.157], [-0.489, 1.483, -16.156], [-8.652, 1.484, -16.161], [-10.65, 0.061, -15.045], [-6.62, 0.059, -14.982], [-2.533, 0.058, -14.974], [-0.006, 2.965, -14.067], [-9.12, 2.968, -14.075], [-4.568, 2.968, -14.041], [-10.633, 1.685, -11.004], [-1.525, 1.686, -10.99], [-7.59, 1.685, -10.992], [-4.556, 1.686, -10.984], [-10.635, 4.206, -10.98], [-1.525, 4.205, -10.968], [-4.558, 4.206, -10.963], [-7.591, 4.206, -10.969], [-9.11, 2.943, -10.715], [-0.006, 2.943, -10.715], [-3.038, 2.944, -10.704], [-6.079, 2.943, -10.707], [-10.633, 0.047, -10.087], [-1.521, 0.047, -10.08], [-7.593, 0.047, -10.081], [-4.557, 0.047, -10.072], [-12.151, 0.061, -9.035], [-9.115, 0.062, -9.035], [-6.077, 0.062, -9.026], [-3.037, 0.062, -9.026], [-9.115, 2.914, -8.826], [0.001, 2.914, -8.826], [-6.077, 2.914, -8.818], [-3.038, 2.914, -8.816], [-10.634, 2.949, -7.796], [-1.516, 2.949, -7.792], [-7.598, 2.949, -7.793], [-4.557, 2.949, -7.789], [-12.152, 5.767, -7.064], [-9.115, 5.767, -7.064], [-3.037, 5.765, -7.06], [-6.078, 5.766, -7.06], [-10.633, 4.568, -6.964], [-1.516, 4.568, -6.961], [-7.598, 4.567, -6.961], [-4.558, 4.568, -6.959], [-10.634, 1.346, -6.874], [-1.517, 1.345, -6.872], [-7.597, 1.346, -6.872], [-4.558, 1.344, -6.87], [-3.037, 0.159, -5.05], [0.001, 0.159, -5.05], [-9.115, 0.159, -5.05], [-6.077, 0.159, -5.049], [-3.038, 2.77, -4.931], [0.0, 2.77, -4.931], [-9.115, 2.77, -4.931], [-6.076, 2.77, -4.931], [-1.519, 1.561, -4.864], [-10.634, 1.561, -4.864], [-7.596, 1.561, -4.864], [-4.557, 1.561, -4.864], [-3.038, 4.38, -4.054], [0.0, 4.38, -4.054], [-9.115, 4.38, -4.054], [-6.076, 4.38, -4.054], [-1.519, 4.423, -3.02], [-10.634, 4.423, -3.02], [-7.596, 4.423, -3.02], [-4.557, 4.423, -3.02], [-1.519, 1.426, -2.931], [-10.634, 1.426, -2.931], [-7.596, 1.426, -2.931], [-4.557, 1.426, -2.931], [0.0, 1.469, -1.897], [-9.115, 1.469, -1.897], [-6.076, 1.469, -1.897], [-3.038, 1.469, -1.897], [-1.519, 4.288, -1.087], [-10.634, 4.288, -1.087], [-7.596, 4.288, -1.087], [-4.557, 4.288, -1.087], [0.0, 3.079, -1.02], [-9.115, 3.079, -1.02], [-6.076, 3.079, -1.02], [-3.038, 3.079, -1.02], [0.0, 5.69, -0.913], [-9.115, 5.69, -0.913], [-6.076, 5.69, -0.913], [-3.038, 5.69, -0.913], [-1.519, 4.504, 0.913], [-10.634, 4.504, 0.913], [-7.596, 4.504, 0.913], [-4.557, 4.504, 0.913], [-1.519, 1.308, 1.02], [-10.634, 1.308, 1.02], [-7.596, 1.308, 1.02], [-4.557, 1.308, 1.02], [0.0, 0.099, 1.087], [-9.115, 0.099, 1.087], [-6.076, 0.099, 1.087], [-3.038, 0.099, 1.087], [-1.519, 2.918, 1.897], [-10.634, 2.918, 1.897], [-7.596, 2.918, 1.897], [-4.557, 2.918, 1.897], [0.0, 2.961, 2.931], [-9.115, 2.961, 2.931], [-6.076, 2.961, 2.931], [-3.038, 2.961, 2.931], [0.0, 5.772, 3.02], [-9.115, 5.772, 3.02], [-6.076, 5.772, 3.02], [-3.038, 5.772, 3.02], [-10.634, 0.006, 4.054], [-7.596, 0.006, 4.054], [-4.557, 0.006, 4.054], [-1.519, 0.006, 4.054], [0.0, 2.826, 4.864], [-9.115, 2.826, 4.864], [-6.076, 2.826, 4.864], [-3.038, 2.826, 4.864], [-10.634, 1.616, 4.931], [-7.596, 1.616, 4.931], [-4.557, 1.616, 4.931], [-1.519, 1.616, 4.931], [-10.634, 4.228, 5.051], [-7.596, 4.228, 5.051], [-4.557, 4.228, 5.051], [-1.519, 4.228, 5.051], [-6.076, 3.042, 6.871], [-3.037, 3.042, 6.873], [-12.152, 3.041, 6.874], [-9.116, 3.041, 6.874], [-6.078, 5.626, 6.962], [-3.037, 5.626, 6.964], [-0.0, 5.627, 6.966], [-9.117, 5.626, 6.966], [-7.598, 4.429, 7.062], [-4.558, 4.429, 7.061], [-1.519, 4.428, 7.064], [-10.636, 4.428, 7.064], [-6.075, 1.439, 7.79], [-3.034, 1.438, 7.792], [-9.114, 1.439, 7.796], [-12.15, 1.438, 7.795], [-4.555, 1.47, 8.817], [-7.593, 1.47, 8.82], [-1.516, 1.471, 8.823], [-10.633, 1.471, 8.826], [-7.596, 4.323, 9.029], [-4.559, 4.323, 9.028], [-1.518, 4.323, 9.035], [-10.636, 4.324, 9.036], [-6.077, 4.339, 10.078], [-9.114, 4.34, 10.083], [-3.041, 4.34, 10.081], [-0.001, 4.34, 10.089], [-4.555, 1.443, 10.705], [-7.596, 1.444, 10.709], [-1.523, 1.444, 10.712], [-10.629, 1.445, 10.716], [-6.074, 0.18, 10.97], [-9.11, 0.182, 10.969], [-3.04, 0.182, 10.966], [-12.152, 0.182, 10.981], [-6.077, 2.7, 10.989], [-9.112, 2.701, 10.993], [-3.043, 2.7, 10.99], [-0.002, 2.701, 11.004], [-10.699, 1.404, 14.108], [-5.964, 1.409, 14.1], [-1.59, 1.404, 14.129], [-4.062, 4.304, 15.04], [-8.142, 4.307, 15.031], [-0.037, 4.307, 15.093], [-10.188, 5.734, 16.198], [-10.191, 2.884, 16.2], [-2.03, 2.887, 16.226], [-2.03, 5.731, 16.226], [-6.1, 5.719, 16.233], [-6.103, 2.9, 16.24], [-8.131, 1.406, 17.315], [-0.025, 1.408, 17.434], [-4.086, 1.405, 17.353], [-10.133, 4.308, 18.543], [-2.072, 4.31, 18.56], [-6.109, 4.311, 18.57], [-0.034, 5.751, 19.704], [-4.082, 5.761, 19.69], [-8.129, 5.775, 19.662], [-0.032, 2.869, 19.707], [-4.079, 2.858, 19.692], [-8.128, 2.845, 19.665], [-10.18, 1.406, 20.822], [-2.055, 1.407, 20.806], [-6.087, 1.408, 20.819], [-0.033, 4.309, 22.048], [-4.076, 4.308, 22.033], [-8.136, 4.31, 21.932]]}, "structure_relaxed_in_r2scan": {"lattice_angstrom": [[0.0, 5.808, 0.0], [-12.153, 0.0, 0.0], [2.515, 1.346, 39.265]], "species": ["Rh", "Rh", "Rh", "Rh", "Rh", "Rh", "Te", "Te", "Te", "Te", "Te", "Te", "O", "O", "O", "O", "O", "O", "O", "O", "Ga", "Ga", "Ga", "Ga", "Ga", "Ga", "Ga", "Ga", "O", "O", "O", "O", "O", "O", "O", "O", "Ga", "Ga", "Ga", "Ga", "Ga", "Ga", "Ga", "Ga", "O", "O", "O", "O", "O", "O", "O", "O", "O", "O", "O", "O", "O", "O", "O", "O", "Ga", "Ga", "Ga", "Ga", "Ga", "Ga", "Ga", "Ga", "O", "O", "O", "O", "O", "O", "O", "O", "Ga", "Ga", "Ga", "Ga", "Ga", "Ga", "Ga", "Ga", "O", "O", "O", "O", "O", "O", "O", "O", "O", "O", "O", "O", "O", "O", "O", "O", "Ga", "Ga", "Ga", "Ga", "Ga", "Ga", "Ga", "Ga", "O", "O", "O", "O", "O", "O", "O", "O", "Ga", "Ga", "Ga", "Ga", "Ga", "Ga", "Ga", "Ga", "O", "O", "O", "O", "O", "O", "O", "O", "O", "O", "O", "O", "O", "O", "O", "O", "Ga", "Ga", "Ga", "Ga", "Ga", "Ga", "Ga", "Ga", "O", "O", "O", "O", "O", "O", "O", "O", "Ga", "Ga", "Ga", "Ga", "Ga", "Ga", "Ga", "Ga", "O", "O", "O", "O", "O", "O", "O", "O", "Te", "Te", "Te", "Te", "Te", "Te", "Rh", "Rh", "Rh", "Rh", "Rh", "Rh", "Te", "Te", "Te", "Te", "Te", "Te", "Rh", "Rh", "Rh", "Rh", "Rh", "Rh", "Te", "Te", "Te", "Te", "Te", "Te"], "cartesian_positions_angstrom": [[-4.576, 4.48, -16.168], [-4.574, 1.446, -16.165], [-8.647, 4.466, -16.164], [-0.48, 4.459, -16.152], [-0.48, 1.468, -16.15], [-8.646, 1.461, -16.162], [-10.644, 0.06, -14.999], [-6.611, 0.06, -14.963], [-2.527, 0.059, -14.959], [-0.04, 2.964, -14.072], [-9.059, 2.964, -14.084], [-4.606, 2.964, -14.052], [-10.634, 1.683, -10.978], [-1.524, 1.684, -10.973], [-7.592, 1.684, -10.972], [-4.558, 1.684, -10.956], [-10.634, 4.206, -10.959], [-1.525, 4.205, -10.953], [-4.558, 4.205, -10.935], [-7.592, 4.205, -10.952], [-9.112, 2.942, -10.721], [-0.004, 2.942, -10.723], [-3.038, 2.942, -10.714], [-6.078, 2.942, -10.715], [-10.634, 0.046, -10.08], [-1.522, 0.046, -10.079], [-7.593, 0.046, -10.078], [-4.558, 0.046, -10.065], [-12.154, 0.059, -9.022], [-9.115, 0.06, -9.021], [-6.079, 0.06, -9.012], [-3.036, 0.06, -9.012], [-9.114, 2.916, -8.825], [-0.001, 2.916, -8.826], [-6.078, 2.917, -8.818], [-3.038, 2.917, -8.818], [-10.634, 2.95, -7.804], [-1.518, 2.95, -7.8], [-7.597, 2.95, -7.799], [-4.558, 2.949, -7.798], [-12.153, 5.766, -7.063], [-9.116, 5.766, -7.062], [-3.038, 5.765, -7.058], [-6.078, 5.765, -7.058], [-10.634, 4.566, -6.96], [-1.517, 4.566, -6.954], [-7.598, 4.566, -6.954], [-4.558, 4.566, -6.953], [-10.634, 1.346, -6.87], [-1.517, 1.345, -6.867], [-7.598, 1.345, -6.867], [-4.558, 1.344, -6.866], [-3.038, 0.164, -5.039], [0.001, 0.163, -5.04], [-9.116, 0.163, -5.04], [-6.077, 0.164, -5.039], [-3.038, 2.77, -4.931], [0.0, 2.77, -4.931], [-9.115, 2.77, -4.931], [-6.076, 2.77, -4.931], [-1.519, 1.561, -4.864], [-10.634, 1.561, -4.864], [-7.596, 1.561, -4.864], [-4.557, 1.561, -4.864], [-3.038, 4.38, -4.054], [0.0, 4.38, -4.054], [-9.115, 4.38, -4.054], [-6.076, 4.38, -4.054], [-1.519, 4.423, -3.02], [-10.634, 4.423, -3.02], [-7.596, 4.423, -3.02], [-4.557, 4.423, -3.02], [-1.519, 1.426, -2.931], [-10.634, 1.426, -2.931], [-7.596, 1.426, -2.931], [-4.557, 1.426, -2.931], [0.0, 1.469, -1.897], [-9.115, 1.469, -1.897], [-6.076, 1.469, -1.897], [-3.038, 1.469, -1.897], [-1.519, 4.288, -1.087], [-10.634, 4.288, -1.087], [-7.596, 4.288, -1.087], [-4.557, 4.288, -1.087], [0.0, 3.079, -1.02], [-9.115, 3.079, -1.02], [-6.076, 3.079, -1.02], [-3.038, 3.079, -1.02], [0.0, 5.69, -0.913], [-9.115, 5.69, -0.913], [-6.076, 5.69, -0.913], [-3.038, 5.69, -0.913], [-1.519, 4.504, 0.913], [-10.634, 4.504, 0.913], [-7.596, 4.504, 0.913], [-4.557, 4.504, 0.913], [-1.519, 1.308, 1.02], [-10.634, 1.308, 1.02], [-7.596, 1.308, 1.02], [-4.557, 1.308, 1.02], [0.0, 0.099, 1.087], [-9.115, 0.099, 1.087], [-6.076, 0.099, 1.087], [-3.038, 0.099, 1.087], [-1.519, 2.918, 1.897], [-10.634, 2.918, 1.897], [-7.596, 2.918, 1.897], [-4.557, 2.918, 1.897], [0.0, 2.961, 2.931], [-9.115, 2.961, 2.931], [-6.076, 2.961, 2.931], [-3.038, 2.961, 2.931], [0.0, 5.772, 3.02], [-9.115, 5.772, 3.02], [-6.076, 5.772, 3.02], [-3.038, 5.772, 3.02], [-10.634, 0.006, 4.054], [-7.596, 0.006, 4.054], [-4.557, 0.006, 4.054], [-1.519, 0.006, 4.054], [0.0, 2.826, 4.864], [-9.115, 2.826, 4.864], [-6.076, 2.826, 4.864], [-3.038, 2.826, 4.864], [-10.634, 1.616, 4.931], [-7.596, 1.616, 4.931], [-4.557, 1.616, 4.931], [-1.519, 1.616, 4.931], [-10.635, 4.223, 5.04], [-7.597, 4.223, 5.039], [-4.557, 4.223, 5.039], [-1.518, 4.223, 5.04], [-6.077, 3.042, 6.867], [-3.037, 3.042, 6.868], [-12.153, 3.041, 6.871], [-9.116, 3.041, 6.869], [-6.077, 5.628, 6.956], [-3.036, 5.628, 6.956], [0.0, 5.627, 6.961], [-9.116, 5.628, 6.957], [-7.597, 4.429, 7.06], [-4.557, 4.429, 7.059], [-1.518, 4.428, 7.063], [-10.634, 4.428, 7.064], [-6.077, 1.437, 7.799], [-3.037, 1.436, 7.799], [-9.116, 1.436, 7.802], [-12.152, 1.436, 7.805], [-4.556, 1.469, 8.818], [-7.596, 1.469, 8.82], [-1.52, 1.47, 8.824], [-10.634, 1.47, 8.827], [-7.598, 4.326, 9.015], [-4.556, 4.326, 9.014], [-1.519, 4.326, 9.022], [-10.634, 4.326, 9.023], [-6.077, 4.339, 10.07], [-9.112, 4.339, 10.082], [-3.041, 4.34, 10.079], [-0.0, 4.34, 10.083], [-4.556, 1.444, 10.714], [-7.595, 1.443, 10.718], [-1.523, 1.444, 10.72], [-10.63, 1.444, 10.725], [-6.075, 0.181, 10.94], [-9.11, 0.181, 10.955], [-3.043, 0.181, 10.953], [-12.155, 0.18, 10.961], [-6.076, 2.7, 10.962], [-9.11, 2.7, 10.976], [-3.043, 2.701, 10.974], [-0.001, 2.701, 10.982], [-10.652, 1.408, 14.112], [-5.972, 1.408, 14.1], [-1.649, 1.407, 14.132], [-4.062, 4.31, 15.013], [-8.146, 4.311, 15.008], [-0.035, 4.311, 15.045], [-10.198, 5.721, 16.194], [-10.198, 2.902, 16.194], [-2.029, 2.91, 16.217], [-2.029, 5.712, 16.218], [-6.096, 5.699, 16.215], [-6.096, 2.924, 16.215], [-8.13, 1.407, 17.305], [-0.026, 1.407, 17.422], [-4.079, 1.407, 17.338], [-10.136, 4.311, 18.52], [-2.068, 4.311, 18.544], [-6.111, 4.311, 18.541], [-0.019, 5.747, 19.692], [-4.081, 5.762, 19.659], [-8.139, 5.778, 19.62], [-0.018, 2.874, 19.694], [-4.08, 2.859, 19.66], [-8.14, 2.842, 19.622], [-10.174, 1.406, 20.79], [-2.052, 1.407, 20.773], [-6.089, 1.407, 20.775], [-0.031, 4.31, 22.005], [-4.081, 4.31, 21.984], [-8.13, 4.31, 21.89]]}}, {"contact_face": "(10-10)", "contact_strains_percent": [6.5, -3.8], "area_angstrom2": 70.6, "formula": "Ga64O96Rh18Te24", "electron_barrier_eV": 0.99, "hole_barrier_eV": 3.2, "interface_energy_J_per_m2": 0.59, "k_mesh": [4, 2, 1], "largest_force_eV_per_angstrom": 0.094, "relaxation_settled": true, "thickest_mixed_layer_angstrom": 0.0, "contact_atoms": 42, "contact_atoms_over_3.6_angstrom_from_the_semiconductors": 38, "structure_from_the_learned_potential": {"lattice_angstrom": [[6.077, 0.0, 0.0], [0.0, 11.616, 0.0], [1.537, 5.453, 38.796]], "species": ["Rh", "Rh", "Rh", "Rh", "Rh", "Rh", "Te", "Te", "Te", "Te", "Te", "Te", "O", "O", "O", "O", "O", "O", "O", "O", "Ga", "Ga", "Ga", "Ga", "Ga", "Ga", "Ga", "Ga", "O", "O", "O", "O", "O", "O", "O", "O", "Ga", "Ga", "Ga", "Ga", "Ga", "Ga", "Ga", "Ga", "O", "O", "O", "O", "O", "O", "O", "O", "O", "O", "O", "O", "O", "O", "O", "O", "Ga", "Ga", "Ga", "Ga", "Ga", "Ga", "Ga", "Ga", "O", "O", "O", "O", "O", "O", "O", "O", "Ga", "Ga", "Ga", "Ga", "Ga", "Ga", "Ga", "Ga", "O", "O", "O", "O", "O", "O", "O", "O", "O", "O", "O", "O", "O", "O", "O", "O", "Ga", "Ga", "Ga", "Ga", "Ga", "Ga", "Ga", "Ga", "O", "O", "O", "O", "O", "O", "O", "O", "Ga", "Ga", "Ga", "Ga", "Ga", "Ga", "Ga", "Ga", "O", "O", "O", "O", "O", "O", "O", "O", "O", "O", "O", "O", "O", "O", "O", "O", "Ga", "Ga", "Ga", "Ga", "Ga", "Ga", "Ga", "Ga", "O", "O", "O", "O", "O", "O", "O", "O", "Ga", "Ga", "Ga", "Ga", "Ga", "Ga", "Ga", "Ga", "O", "O", "O", "O", "O", "O", "O", "O", "Te", "Te", "Te", "Te", "Te", "Te", "Rh", "Rh", "Rh", "Rh", "Rh", "Rh", "Te", "Te", "Te", "Te", "Te", "Te", "Rh", "Rh", "Rh", "Rh", "Rh", "Rh", "Te", "Te", "Te", "Te", "Te", "Te"], "cartesian_positions_angstrom": [[4.614, 7.176, -15.896], [1.453, 7.177, -15.89], [4.611, 3.284, -15.938], [1.453, 3.284, -15.934], [4.597, 11.086, -15.875], [1.468, 11.089, -15.871], [-0.007, 1.384, -14.741], [-0.006, 5.225, -14.702], [-0.004, 9.125, -14.655], [3.034, 2.958, -13.913], [3.037, 7.016, -13.836], [3.034, 11.521, -13.849], [1.517, 1.682, -11.006], [4.561, 1.681, -11.007], [1.515, 7.492, -10.993], [4.563, 7.493, -10.992], [1.518, 10.014, -10.985], [4.558, 10.014, -10.985], [1.51, 4.205, -10.963], [4.565, 4.206, -10.963], [3.038, 2.953, -10.72], [3.038, 8.752, -10.722], [6.076, 8.754, -10.724], [-0.001, 2.942, -10.703], [1.519, 0.045, -10.084], [4.559, 0.045, -10.084], [1.517, 5.855, -10.076], [4.561, 5.855, -10.076], [3.039, 0.06, -9.036], [6.077, 0.06, -9.035], [3.039, 5.87, -9.032], [0.001, 5.871, -9.024], [3.038, 2.91, -8.829], [3.039, 8.724, -8.833], [0.0, 8.726, -8.832], [0.0, 2.907, -8.82], [4.555, 2.948, -7.794], [1.52, 8.756, -7.8], [1.522, 2.947, -7.794], [4.558, 8.755, -7.8], [3.038, 11.573, -7.062], [6.076, 11.572, -7.062], [3.038, 5.767, -7.061], [6.077, 5.765, -7.059], [4.558, 10.374, -6.968], [1.521, 4.566, -6.965], [4.556, 4.567, -6.965], [1.52, 10.374, -6.968], [4.556, 1.344, -6.874], [1.52, 7.154, -6.875], [4.557, 7.154, -6.875], [1.521, 1.343, -6.874], [0.0, 5.966, -5.052], [0.001, 0.158, -5.053], [3.039, 5.967, -5.052], [3.038, 0.158, -5.052], [0.0, 8.578, -4.931], [0.0, 2.77, -4.931], [3.038, 8.578, -4.931], [3.038, 2.77, -4.931], [1.519, 7.369, -4.864], [1.519, 1.561, -4.864], [4.557, 7.369, -4.864], [4.557, 1.561, -4.864], [0.0, 4.38, -4.054], [0.0, 10.188, -4.054], [3.038, 4.38, -4.054], [3.038, 10.188, -4.054], [1.519, 4.423, -3.02], [1.519, 10.231, -3.02], [4.557, 4.423, -3.02], [4.557, 10.231, -3.02], [1.519, 7.234, -2.931], [1.519, 1.426, -2.931], [4.557, 7.234, -2.931], [4.557, 1.426, -2.931], [3.038, 7.276, -1.897], [3.038, 1.469, -1.897], [0.0, 7.276, -1.897], [0.0, 1.469, -1.897], [1.519, 4.288, -1.087], [1.519, 10.096, -1.087], [4.557, 4.288, -1.087], [4.557, 10.096, -1.087], [3.038, 3.079, -1.02], [3.038, 8.886, -1.02], [0.0, 3.079, -1.02], [0.0, 8.886, -1.02], [3.038, 5.69, -0.913], [3.038, 11.498, -0.913], [0.0, 5.69, -0.913], [0.0, 11.498, -0.913], [1.519, 4.504, 0.913], [1.519, 10.312, 0.913], [4.557, 4.504, 0.913], [4.557, 10.312, 0.913], [1.519, 7.116, 1.02], [1.519, 1.308, 1.02], [4.557, 7.116, 1.02], [4.557, 1.308, 1.02], [3.038, 5.907, 1.087], [3.038, 0.099, 1.087], [0.0, 5.907, 1.087], [0.0, 0.099, 1.087], [1.519, 2.918, 1.897], [1.519, 8.726, 1.897], [4.557, 2.918, 1.897], [4.557, 8.726, 1.897], [3.038, 2.961, 2.931], [3.038, 8.769, 2.931], [0.0, 2.961, 2.931], [0.0, 8.769, 2.931], [3.038, 5.772, 3.02], [3.038, 11.58, 3.02], [0.0, 5.772, 3.02], [0.0, 11.58, 3.02], [4.557, 5.814, 4.054], [4.557, 0.006, 4.054], [1.519, 5.814, 4.054], [1.519, 0.006, 4.054], [3.038, 2.826, 4.864], [3.038, 8.634, 4.864], [0.0, 2.826, 4.864], [0.0, 8.634, 4.864], [4.557, 1.616, 4.931], [4.557, 7.424, 4.931], [1.519, 1.616, 4.931], [1.519, 7.424, 4.931], [4.557, 4.229, 5.054], [4.558, 10.036, 5.054], [1.519, 4.229, 5.053], [1.519, 10.036, 5.053], [3.038, 8.848, 6.876], [0.002, 3.042, 6.875], [6.077, 8.848, 6.876], [3.038, 3.043, 6.875], [3.036, 11.436, 6.967], [6.077, 11.435, 6.967], [6.076, 5.628, 6.972], [3.037, 5.628, 6.972], [4.556, 10.238, 7.059], [1.518, 4.43, 7.063], [4.556, 4.43, 7.063], [1.518, 10.236, 7.061], [0.004, 1.44, 7.794], [3.038, 1.44, 7.794], [0.002, 7.248, 7.802], [3.04, 7.248, 7.802], [4.559, 1.478, 8.821], [4.559, 7.276, 8.833], [1.521, 7.278, 8.834], [1.521, 1.475, 8.828], [4.557, 10.129, 9.025], [4.556, 4.324, 9.037], [1.518, 10.13, 9.032], [1.518, 4.323, 9.038], [3.041, 10.148, 10.076], [6.073, 10.148, 10.077], [6.075, 4.342, 10.086], [3.038, 4.342, 10.087], [4.558, 1.446, 10.705], [4.558, 7.247, 10.725], [1.519, 7.252, 10.724], [1.52, 1.435, 10.718], [6.07, 0.181, 10.963], [3.049, 0.181, 10.963], [6.078, 5.988, 10.987], [3.04, 5.989, 10.987], [6.07, 8.511, 10.994], [3.042, 8.511, 10.993], [6.074, 2.704, 11.007], [3.039, 2.704, 11.008], [1.534, 4.396, 13.843], [1.534, 8.983, 13.843], [1.533, 1.339, 13.923], [4.574, 6.818, 14.66], [4.574, 10.716, 14.708], [4.572, 2.938, 14.738], [6.044, 4.85, 15.869], [3.097, 4.852, 15.872], [6.027, 1.04, 15.948], [3.116, 1.036, 15.947], [6.028, 8.771, 15.898], [3.112, 8.77, 15.897], [1.538, 6.818, 17.035], [1.537, 10.69, 17.1], [1.54, 2.962, 17.17], [4.574, 8.75, 18.238], [4.575, 1.007, 18.27], [4.576, 4.895, 18.223], [0.01, 10.692, 19.402], [-0.0, 2.953, 19.422], [0.024, 6.815, 19.368], [3.05, 10.692, 19.401], [3.064, 2.954, 19.424], [3.037, 6.814, 19.369], [1.535, 8.76, 20.531], [1.536, 1.018, 20.56], [1.534, 4.873, 20.566], [4.572, 10.702, 21.705], [4.574, 2.957, 21.754], [4.573, 6.814, 21.622]]}, "structure_relaxed_in_r2scan": {"lattice_angstrom": [[6.077, 0.0, 0.0], [0.0, 11.616, 0.0], [1.535, 5.459, 38.808]], "species": ["Rh", "Rh", "Rh", "Rh", "Rh", "Rh", "Te", "Te", "Te", "Te", "Te", "Te", "O", "O", "O", "O", "O", "O", "O", "O", "Ga", "Ga", "Ga", "Ga", "Ga", "Ga", "Ga", "Ga", "O", "O", "O", "O", "O", "O", "O", "O", "Ga", "Ga", "Ga", "Ga", "Ga", "Ga", "Ga", "Ga", "O", "O", "O", "O", "O", "O", "O", "O", "O", "O", "O", "O", "O", "O", "O", "O", "Ga", "Ga", "Ga", "Ga", "Ga", "Ga", "Ga", "Ga", "O", "O", "O", "O", "O", "O", "O", "O", "Ga", "Ga", "Ga", "Ga", "Ga", "Ga", "Ga", "Ga", "O", "O", "O", "O", "O", "O", "O", "O", "O", "O", "O", "O", "O", "O", "O", "O", "Ga", "Ga", "Ga", "Ga", "Ga", "Ga", "Ga", "Ga", "O", "O", "O", "O", "O", "O", "O", "O", "Ga", "Ga", "Ga", "Ga", "Ga", "Ga", "Ga", "Ga", "O", "O", "O", "O", "O", "O", "O", "O", "O", "O", "O", "O", "O", "O", "O", "O", "Ga", "Ga", "Ga", "Ga", "Ga", "Ga", "Ga", "Ga", "O", "O", "O", "O", "O", "O", "O", "O", "Ga", "Ga", "Ga", "Ga", "Ga", "Ga", "Ga", "Ga", "O", "O", "O", "O", "O", "O", "O", "O", "Te", "Te", "Te", "Te", "Te", "Te", "Rh", "Rh", "Rh", "Rh", "Rh", "Rh", "Te", "Te", "Te", "Te", "Te", "Te", "Rh", "Rh", "Rh", "Rh", "Rh", "Rh", "Te", "Te", "Te", "Te", "Te", "Te"], "cartesian_positions_angstrom": [[4.647, 7.174, -15.914], [1.423, 7.175, -15.913], [4.639, 3.291, -15.962], [1.431, 3.29, -15.961], [4.621, 11.083, -15.917], [1.448, 11.082, -15.916], [-0.003, 1.368, -14.739], [-0.003, 5.231, -14.696], [-0.004, 9.124, -14.682], [3.035, 2.971, -13.944], [3.036, 7.122, -13.879], [3.035, 11.44, -13.902], [1.512, 1.681, -10.972], [4.564, 1.681, -10.972], [1.508, 7.493, -10.96], [4.568, 7.493, -10.961], [1.516, 10.012, -10.957], [4.559, 10.012, -10.957], [1.507, 4.202, -10.938], [4.568, 4.202, -10.938], [3.038, 2.948, -10.727], [3.038, 8.749, -10.727], [6.076, 8.754, -10.711], [-0.0, 2.94, -10.692], [1.518, 0.043, -10.074], [4.558, 0.043, -10.074], [1.516, 5.852, -10.07], [4.56, 5.852, -10.07], [3.038, 0.056, -9.018], [6.076, 0.055, -9.015], [3.038, 5.866, -9.017], [-0.0, 5.867, -9.008], [3.038, 2.914, -8.825], [3.038, 8.727, -8.826], [-0.0, 8.73, -8.815], [-0.0, 2.911, -8.804], [4.552, 2.95, -7.794], [1.521, 8.758, -7.8], [1.524, 2.949, -7.794], [4.555, 8.757, -7.8], [3.038, 11.573, -7.057], [6.076, 11.571, -7.057], [3.038, 5.768, -7.057], [6.076, 5.764, -7.055], [4.556, 10.373, -6.954], [1.521, 4.566, -6.952], [4.555, 4.566, -6.952], [1.52, 10.374, -6.954], [4.555, 1.344, -6.865], [1.52, 7.154, -6.866], [4.556, 7.154, -6.866], [1.521, 1.344, -6.865], [-0.0, 5.971, -5.04], [0.0, 0.163, -5.04], [3.038, 5.972, -5.038], [3.038, 0.164, -5.038], [0.0, 8.578, -4.931], [0.0, 2.77, -4.931], [3.038, 8.578, -4.931], [3.038, 2.77, -4.931], [1.519, 7.369, -4.864], [1.519, 1.561, -4.864], [4.557, 7.369, -4.864], [4.557, 1.561, -4.864], [0.0, 4.38, -4.054], [0.0, 10.188, -4.054], [3.038, 4.38, -4.054], [3.038, 10.188, -4.054], [1.519, 4.423, -3.02], [1.519, 10.231, -3.02], [4.557, 4.423, -3.02], [4.557, 10.231, -3.02], [1.519, 7.234, -2.931], [1.519, 1.426, -2.931], [4.557, 7.234, -2.931], [4.557, 1.426, -2.931], [3.038, 7.276, -1.897], [3.038, 1.469, -1.897], [0.0, 7.276, -1.897], [0.0, 1.469, -1.897], [1.519, 4.288, -1.087], [1.519, 10.096, -1.087], [4.557, 4.288, -1.087], [4.557, 10.096, -1.087], [3.038, 3.079, -1.02], [3.038, 8.886, -1.02], [0.0, 3.079, -1.02], [0.0, 8.886, -1.02], [3.038, 5.69, -0.913], [3.038, 11.498, -0.913], [0.0, 5.69, -0.913], [0.0, 11.498, -0.913], [1.519, 4.504, 0.913], [1.519, 10.312, 0.913], [4.557, 4.504, 0.913], [4.557, 10.312, 0.913], [1.519, 7.116, 1.02], [1.519, 1.308, 1.02], [4.557, 7.116, 1.02], [4.557, 1.308, 1.02], [3.038, 5.907, 1.087], [3.038, 0.099, 1.087], [0.0, 5.907, 1.087], [0.0, 0.099, 1.087], [1.519, 2.918, 1.897], [1.519, 8.726, 1.897], [4.557, 2.918, 1.897], [4.557, 8.726, 1.897], [3.038, 2.961, 2.931], [3.038, 8.769, 2.931], [0.0, 2.961, 2.931], [0.0, 8.769, 2.931], [3.038, 5.772, 3.02], [3.038, 11.58, 3.02], [0.0, 5.772, 3.02], [0.0, 11.58, 3.02], [4.557, 5.814, 4.054], [4.557, 0.006, 4.054], [1.519, 5.814, 4.054], [1.519, 0.006, 4.054], [3.038, 2.826, 4.864], [3.038, 8.634, 4.864], [0.0, 2.826, 4.864], [0.0, 8.634, 4.864], [4.557, 1.616, 4.931], [4.557, 7.424, 4.931], [1.519, 1.616, 4.931], [1.519, 7.424, 4.931], [4.558, 4.224, 5.04], [4.558, 10.031, 5.04], [1.52, 4.223, 5.039], [1.519, 10.031, 5.039], [3.037, 8.848, 6.866], [0.003, 3.043, 6.865], [6.079, 8.849, 6.866], [3.037, 3.044, 6.865], [3.037, 11.437, 6.952], [6.08, 11.436, 6.951], [6.079, 5.63, 6.954], [3.038, 5.629, 6.955], [4.558, 10.238, 7.055], [1.52, 4.43, 7.057], [4.558, 4.432, 7.058], [1.52, 10.235, 7.058], [0.006, 1.437, 7.794], [3.034, 1.438, 7.794], [0.004, 7.246, 7.8], [3.036, 7.245, 7.801], [4.558, 1.476, 8.804], [4.559, 7.273, 8.816], [1.52, 7.276, 8.828], [1.52, 1.472, 8.824], [4.559, 10.135, 9.007], [4.559, 4.332, 9.016], [1.52, 10.136, 9.017], [1.52, 4.33, 9.018], [3.043, 10.15, 10.07], [6.074, 10.15, 10.07], [6.077, 4.343, 10.075], [3.04, 4.343, 10.074], [4.559, 1.447, 10.692], [4.559, 7.248, 10.711], [1.52, 7.253, 10.729], [1.52, 1.438, 10.727], [6.066, 0.184, 10.938], [3.051, 0.184, 10.937], [6.075, 5.99, 10.958], [3.042, 5.99, 10.958], [6.067, 8.509, 10.961], [3.051, 8.509, 10.96], [6.071, 2.705, 10.973], [3.046, 2.705, 10.973], [1.531, 4.499, 13.9], [1.531, 8.842, 13.878], [1.531, 1.349, 13.944], [4.569, 6.818, 14.68], [4.57, 10.709, 14.694], [4.569, 2.958, 14.737], [6.022, 4.86, 15.912], [3.116, 4.859, 15.913], [6.002, 1.037, 15.962], [3.137, 1.036, 15.962], [5.995, 8.767, 15.913], [3.143, 8.768, 15.912], [1.532, 6.838, 17.07], [1.532, 10.692, 17.112], [1.533, 2.956, 17.197], [4.569, 8.757, 18.246], [4.57, 1.004, 18.258], [4.57, 4.913, 18.241], [0.01, 10.698, 19.403], [-0.019, 2.959, 19.433], [0.044, 6.824, 19.37], [3.052, 10.699, 19.404], [3.082, 2.959, 19.436], [3.019, 6.824, 19.372], [1.532, 8.78, 20.548], [1.532, 1.025, 20.56], [1.532, 4.87, 20.565], [4.57, 10.708, 21.698], [4.571, 2.947, 21.735], [4.571, 6.828, 21.608]]}}, {"contact_face": "(10-11)", "contact_strains_percent": [4.9, -6.2], "area_angstrom2": 52.9, "formula": "Ga48O72Rh18Te20", "electron_barrier_eV": 1.11, "hole_barrier_eV": 3.07, "interface_energy_J_per_m2": 0.79, "k_mesh": [4, 4, 1], "largest_force_eV_per_angstrom": 0.108, "relaxation_settled": true, "thickest_mixed_layer_angstrom": 0.0, "contact_atoms": 38, "contact_atoms_over_3.6_angstrom_from_the_semiconductors": 30, "structure_from_the_learned_potential": {"lattice_angstrom": [[3.038, 5.808, 0.0], [-6.077, 5.808, 0.0], [0.325, 2.983, 40.289]], "species": ["Te", "Te", "Rh", "Rh", "Rh", "Rh", "Rh", "Rh", "Te", "Te", "Te", "Te", "O", "O", "O", "O", "O", "O", "Ga", "Ga", "Ga", "Ga", "Ga", "Ga", "O", "O", "O", "O", "O", "O", "Ga", "Ga", "Ga", "Ga", "Ga", "Ga", "O", "O", "O", "O", "O", "O", "O", "O", "O", "O", "O", "O", "Ga", "Ga", "Ga", "Ga", "Ga", "Ga", "O", "O", "O", "O", "O", "O", "Ga", "Ga", "Ga", "Ga", "Ga", "Ga", "O", "O", "O", "O", "O", "O", "O", "O", "O", "O", "O", "O", "Ga", "Ga", "Ga", "Ga", "Ga", "Ga", "O", "O", "O", "O", "O", "O", "Ga", "Ga", "Ga", "Ga", "Ga", "Ga", "O", "O", "O", "O", "O", "O", "O", "O", "O", "O", "O", "O", "Ga", "Ga", "Ga", "Ga", "Ga", "Ga", "O", "O", "O", "O", "O", "O", "Ga", "Ga", "Ga", "Ga", "Ga", "Ga", "O", "O", "O", "O", "O", "O", "Te", "Te", "Te", "Te", "Rh", "Rh", "Rh", "Rh", "Rh", "Rh", "Te", "Te", "Te", "Te", "Rh", "Rh", "Te", "Te", "Rh", "Rh", "Te", "Te", "Rh", "Rh", "Te", "Te"], "cartesian_positions_angstrom": [[-0.281, 5.49, -17.07], [-3.229, 8.406, -16.896], [-0.531, 8.112, -17.029], [2.369, 5.209, -16.485], [-1.894, 4.058, -15.592], [-4.796, 6.84, -15.449], [-0.022, 5.766, -14.518], [-3.145, 8.721, -14.354], [-0.493, 8.35, -14.195], [2.584, 5.485, -13.898], [0.236, 3.161, -13.924], [-2.709, 6.027, -13.865], [-4.546, 7.485, -11.005], [-1.527, 1.678, -10.995], [-1.528, 4.211, -10.981], [-1.519, 10.014, -10.978], [-1.521, 7.487, -10.988], [1.528, 4.213, -10.954], [-0.004, 2.94, -10.754], [-3.038, 2.94, -10.715], [-3.035, 8.752, -10.709], [-4.554, 5.852, -10.082], [-1.52, 5.85, -10.074], [1.52, 5.861, -10.064], [-0.003, 5.869, -9.025], [0.007, 0.063, -9.028], [-3.039, 5.866, -9.027], [-0.0, 2.912, -8.848], [-3.039, 2.915, -8.826], [-3.035, 8.718, -8.824], [-1.513, 2.946, -7.805], [1.513, 2.945, -7.806], [-1.518, 8.755, -7.791], [-3.038, 11.572, -7.059], [0.0, 5.763, -7.058], [-3.039, 5.763, -7.059], [1.52, 4.564, -6.97], [-1.517, 4.562, -6.966], [-4.558, 4.565, -6.958], [1.521, 7.154, -6.875], [-4.558, 7.154, -6.873], [-1.519, 7.151, -6.871], [-3.038, 5.966, -5.051], [-0.0, 0.158, -5.052], [0.002, 5.966, -5.052], [-3.038, 8.578, -4.931], [0.0, 2.77, -4.931], [0.0, 8.578, -4.931], [-1.519, 7.369, -4.864], [-4.557, 7.369, -4.864], [-1.519, 1.561, -4.864], [-3.038, 4.38, -4.054], [-3.038, 10.188, -4.054], [0.0, 4.38, -4.054], [-1.519, 4.423, -3.02], [-4.557, 4.423, -3.02], [1.519, 4.423, -3.02], [-1.519, 7.234, -2.931], [-4.557, 7.234, -2.931], [1.519, 7.234, -2.931], [0.0, 7.276, -1.897], [-3.038, 7.276, -1.897], [0.0, 1.469, -1.897], [-1.519, 4.288, -1.087], [-1.519, 10.096, -1.087], [1.519, 4.288, -1.087], [0.0, 3.079, -1.02], [-3.038, 3.079, -1.02], [-3.038, 8.886, -1.02], [0.0, 5.69, -0.913], [-3.038, 5.69, -0.913], [-3.038, 11.498, -0.913], [-1.519, 4.504, 0.913], [-4.557, 4.504, 0.913], [1.519, 4.504, 0.913], [-1.519, 7.116, 1.02], [-4.557, 7.116, 1.02], [1.519, 7.116, 1.02], [0.0, 5.907, 1.087], [-3.038, 5.907, 1.087], [0.0, 0.099, 1.087], [-1.519, 2.918, 1.897], [-1.519, 8.726, 1.897], [1.519, 2.918, 1.897], [0.0, 2.961, 2.931], [-3.038, 2.961, 2.931], [-3.038, 8.769, 2.931], [0.0, 5.772, 3.02], [-3.038, 5.772, 3.02], [-3.038, 11.58, 3.02], [1.519, 5.814, 4.054], [-1.519, 5.814, 4.054], [-4.557, 5.814, 4.054], [0.0, 2.826, 4.864], [0.0, 8.634, 4.864], [-3.038, 8.634, 4.864], [-4.557, 7.424, 4.931], [-1.519, 1.616, 4.931], [-1.519, 7.424, 4.931], [1.52, 4.229, 5.052], [-1.519, 4.228, 5.052], [-1.52, 10.036, 5.052], [-3.037, 3.043, 6.872], [0.001, 3.04, 6.874], [-3.04, 8.848, 6.876], [0.0, 5.629, 6.962], [-3.04, 5.631, 6.968], [-3.039, 11.438, 6.971], [-1.52, 4.432, 7.058], [1.517, 4.43, 7.059], [-4.559, 4.431, 7.057], [0.0, 7.248, 7.793], [0.008, 1.441, 7.806], [-3.042, 7.249, 7.806], [1.518, 7.282, 8.824], [-1.516, 7.278, 8.828], [-4.555, 7.28, 8.847], [-1.517, 4.328, 9.026], [1.512, 4.32, 9.027], [-1.516, 10.132, 9.025], [-3.04, 10.141, 10.065], [-3.036, 4.346, 10.074], [-0.003, 4.342, 10.084], [1.517, 7.251, 10.71], [-1.52, 7.254, 10.718], [-4.554, 7.254, 10.753], [-0.008, 0.172, 10.953], [0.002, 8.515, 10.985], [0.002, 5.988, 10.978], [-3.029, 5.983, 10.982], [-0.011, 2.709, 11.005], [-3.032, 8.516, 10.995], [-1.865, 4.14, 13.86], [-4.804, 7.011, 13.926], [1.967, 4.688, 13.894], [-1.035, 7.621, 14.177], [-1.422, 1.447, 14.35], [-4.538, 4.397, 14.509], [0.235, 3.329, 15.441], [-2.664, 6.112, 15.59], [2.186, 4.945, 16.483], [-0.992, 7.853, 17.037], [-3.785, 8.123, 17.212], [-0.67, 5.144, 17.187], [-1.331, 1.759, 16.893], [-4.279, 4.67, 17.062], [-2.268, 3.588, 18.68], [-5.596, 6.522, 18.458], [2.16, 4.86, 19.973], [-0.998, 7.738, 19.767], [-0.54, 5.142, 20.32], [-3.687, 8.001, 19.97], [-0.313, 2.478, 20.31], [-3.228, 5.41, 20.519], [-1.962, 9.565, 21.605], [1.366, 6.627, 21.822], [-0.449, 5.027, 23.073], [-3.566, 8.009, 23.095]]}, "structure_relaxed_in_r2scan": {"lattice_angstrom": [[3.038, 5.808, 0.0], [-6.077, 5.808, 0.0], [0.336, 3.011, 40.391]], "species": ["Te", "Te", "Rh", "Rh", "Rh", "Rh", "Rh", "Rh", "Te", "Te", "Te", "Te", "O", "O", "O", "O", "O", "O", "Ga", "Ga", "Ga", "Ga", "Ga", "Ga", "O", "O", "O", "O", "O", "O", "Ga", "Ga", "Ga", "Ga", "Ga", "Ga", "O", "O", "O", "O", "O", "O", "O", "O", "O", "O", "O", "O", "Ga", "Ga", "Ga", "Ga", "Ga", "Ga", "O", "O", "O", "O", "O", "O", "Ga", "Ga", "Ga", "Ga", "Ga", "Ga", "O", "O", "O", "O", "O", "O", "O", "O", "O", "O", "O", "O", "Ga", "Ga", "Ga", "Ga", "Ga", "Ga", "O", "O", "O", "O", "O", "O", "Ga", "Ga", "Ga", "Ga", "Ga", "Ga", "O", "O", "O", "O", "O", "O", "O", "O", "O", "O", "O", "O", "Ga", "Ga", "Ga", "Ga", "Ga", "Ga", "O", "O", "O", "O", "O", "O", "Ga", "Ga", "Ga", "Ga", "Ga", "Ga", "O", "O", "O", "O", "O", "O", "Te", "Te", "Te", "Te", "Rh", "Rh", "Rh", "Rh", "Rh", "Rh", "Te", "Te", "Te", "Te", "Rh", "Rh", "Te", "Te", "Rh", "Rh", "Te", "Te", "Rh", "Rh", "Te", "Te"], "cartesian_positions_angstrom": [[-0.338, 5.418, -17.193], [-3.18, 8.378, -16.932], [-0.46, 8.028, -17.033], [2.387, 5.194, -16.501], [-2.019, 4.139, -15.641], [-4.811, 6.859, -15.523], [0.019, 5.785, -14.689], [-3.137, 8.716, -14.411], [-0.495, 8.344, -14.219], [2.594, 5.49, -13.917], [0.229, 3.205, -13.977], [-2.717, 6.062, -13.909], [-4.547, 7.484, -10.973], [-1.527, 1.679, -10.96], [-1.53, 4.205, -10.947], [-1.519, 10.009, -10.946], [-1.519, 7.488, -10.954], [1.532, 4.206, -10.914], [0.0, 2.94, -10.748], [-3.038, 2.938, -10.701], [-3.036, 8.747, -10.698], [-4.554, 5.85, -10.068], [-1.521, 5.847, -10.061], [1.52, 5.858, -10.05], [-0.004, 5.867, -9.004], [0.007, 0.06, -9.006], [-3.04, 5.862, -9.006], [-0.001, 2.914, -8.836], [-3.04, 2.917, -8.809], [-3.034, 8.719, -8.807], [-1.512, 2.947, -7.802], [1.512, 2.947, -7.804], [-1.518, 8.756, -7.784], [-3.038, 11.571, -7.052], [0.0, 5.762, -7.05], [-3.038, 5.762, -7.051], [1.518, 4.562, -6.956], [-1.518, 4.561, -6.951], [-4.557, 4.564, -6.943], [1.522, 7.152, -6.865], [-4.559, 7.153, -6.864], [-1.519, 7.149, -6.86], [-3.038, 5.971, -5.038], [-0.001, 0.163, -5.038], [0.002, 5.971, -5.038], [-3.038, 8.578, -4.931], [0.0, 2.77, -4.931], [0.0, 8.578, -4.931], [-1.519, 7.369, -4.864], [-4.557, 7.369, -4.864], [-1.519, 1.561, -4.864], [-3.038, 4.38, -4.054], [-3.038, 10.188, -4.054], [0.0, 4.38, -4.054], [-1.519, 4.423, -3.02], [-4.557, 4.423, -3.02], [1.519, 4.423, -3.02], [-1.519, 7.234, -2.931], [-4.557, 7.234, -2.931], [1.519, 7.234, -2.931], [0.0, 7.276, -1.897], [-3.038, 7.276, -1.897], [0.0, 1.469, -1.897], [-1.519, 4.288, -1.087], [-1.519, 10.096, -1.087], [1.519, 4.288, -1.087], [0.0, 3.079, -1.02], [-3.038, 3.079, -1.02], [-3.038, 8.886, -1.02], [0.0, 5.69, -0.913], [-3.038, 5.69, -0.913], [-3.038, 11.498, -0.913], [-1.519, 4.504, 0.913], [-4.557, 4.504, 0.913], [1.519, 4.504, 0.913], [-1.519, 7.116, 1.02], [-4.557, 7.116, 1.02], [1.519, 7.116, 1.02], [0.0, 5.907, 1.087], [-3.038, 5.907, 1.087], [0.0, 0.099, 1.087], [-1.519, 2.918, 1.897], [-1.519, 8.726, 1.897], [1.519, 2.918, 1.897], [0.0, 2.961, 2.931], [-3.038, 2.961, 2.931], [-3.038, 8.769, 2.931], [0.0, 5.772, 3.02], [-3.038, 5.772, 3.02], [-3.038, 11.58, 3.02], [1.519, 5.814, 4.054], [-1.519, 5.814, 4.054], [-4.557, 5.814, 4.054], [0.0, 2.826, 4.864], [0.0, 8.634, 4.864], [-3.038, 8.634, 4.864], [-4.557, 7.424, 4.931], [-1.519, 1.616, 4.931], [-1.519, 7.424, 4.931], [1.52, 4.223, 5.037], [-1.519, 4.223, 5.037], [-1.521, 10.031, 5.038], [-3.039, 3.045, 6.859], [0.002, 3.04, 6.863], [-3.041, 8.849, 6.864], [-0.0, 5.629, 6.941], [-3.04, 5.632, 6.949], [-3.037, 11.438, 6.953], [-1.519, 4.431, 7.05], [1.519, 4.43, 7.05], [-4.558, 4.431, 7.049], [-0.001, 7.245, 7.782], [0.008, 1.438, 7.802], [-3.045, 7.245, 7.8], [1.515, 7.281, 8.805], [-1.517, 7.275, 8.807], [-4.556, 7.278, 8.834], [-1.518, 4.328, 9.004], [1.512, 4.322, 9.004], [-1.515, 10.131, 9.002], [-3.039, 10.14, 10.046], [-3.036, 4.343, 10.057], [-0.003, 4.34, 10.065], [1.516, 7.25, 10.695], [-1.52, 7.252, 10.699], [-4.557, 7.25, 10.746], [-0.013, 0.176, 10.908], [0.0, 8.509, 10.95], [-0.0, 5.989, 10.942], [-3.027, 5.984, 10.943], [-0.011, 2.706, 10.97], [-3.03, 8.511, 10.957], [-1.848, 4.102, 13.881], [-4.791, 6.96, 13.952], [1.958, 4.674, 13.89], [-1.032, 7.626, 14.188], [-1.428, 1.449, 14.381], [-4.581, 4.379, 14.656], [0.251, 3.3, 15.496], [-2.544, 6.023, 15.614], [2.167, 4.962, 16.475], [-1.064, 7.937, 17.004], [-3.787, 8.175, 17.263], [-0.596, 5.134, 17.211], [-1.383, 1.781, 16.903], [-4.225, 4.738, 17.161], [-2.26, 3.612, 18.753], [-5.643, 6.55, 18.451], [2.177, 4.89, 20.03], [-1.047, 7.754, 19.733], [-0.496, 5.136, 20.391], [-3.729, 8.031, 19.963], [-0.326, 2.469, 20.326], [-3.179, 5.414, 20.626], [-1.966, 9.556, 21.605], [1.417, 6.619, 21.906], [-0.439, 4.992, 23.094], [-3.63, 8.037, 23.151]]}}, {"contact_face": "(10-11)", "contact_strains_percent": [4.9, -6.2], "area_angstrom2": 52.9, "formula": "Ga48O72Rh18Te20", "electron_barrier_eV": 1.25, "hole_barrier_eV": 2.93, "interface_energy_J_per_m2": 0.78, "k_mesh": [4, 4, 1], "largest_force_eV_per_angstrom": 0.087, "relaxation_settled": true, "thickest_mixed_layer_angstrom": 0.0, "contact_atoms": 38, "contact_atoms_over_3.6_angstrom_from_the_semiconductors": 32, "structure_from_the_learned_potential": {"lattice_angstrom": [[3.038, 5.808, 0.0], [-6.077, 5.808, 0.0], [2.679, -2.849, 40.238]], "species": ["Te", "Te", "Rh", "Rh", "Rh", "Rh", "Rh", "Rh", "Te", "Te", "Te", "Te", "O", "O", "O", "O", "O", "O", "Ga", "Ga", "Ga", "Ga", "Ga", "Ga", "O", "O", "O", "O", "O", "O", "Ga", "Ga", "Ga", "Ga", "Ga", "Ga", "O", "O", "O", "O", "O", "O", "O", "O", "O", "O", "O", "O", "Ga", "Ga", "Ga", "Ga", "Ga", "Ga", "O", "O", "O", "O", "O", "O", "Ga", "Ga", "Ga", "Ga", "Ga", "Ga", "O", "O", "O", "O", "O", "O", "O", "O", "O", "O", "O", "O", "Ga", "Ga", "Ga", "Ga", "Ga", "Ga", "O", "O", "O", "O", "O", "O", "Ga", "Ga", "Ga", "Ga", "Ga", "Ga", "O", "O", "O", "O", "O", "O", "O", "O", "O", "O", "O", "O", "Ga", "Ga", "Ga", "Ga", "Ga", "Ga", "O", "O", "O", "O", "O", "O", "Ga", "Ga", "Ga", "Ga", "Ga", "Ga", "O", "O", "O", "O", "O", "O", "Te", "Te", "Te", "Te", "Rh", "Rh", "Rh", "Rh", "Rh", "Rh", "Te", "Te", "Te", "Te", "Rh", "Rh", "Te", "Te", "Rh", "Rh", "Te", "Te", "Rh", "Rh", "Te", "Te"], "cartesian_positions_angstrom": [[-2.752, 5.948, -16.894], [0.312, 3.05, -16.942], [-2.426, 3.321, -16.988], [-5.466, 6.236, -17.031], [-1.121, 7.534, -15.537], [1.927, 4.62, -15.556], [-2.915, 5.886, -14.316], [0.107, 2.991, -14.343], [-2.506, 3.293, -14.209], [-5.537, 6.204, -14.258], [-3.241, 8.511, -13.884], [-0.203, 5.6, -13.849], [-1.508, 7.485, -11.0], [-1.518, 1.684, -10.996], [-4.566, 7.482, -10.987], [1.508, 4.209, -10.974], [-1.508, 10.017, -10.976], [-1.519, 4.208, -10.968], [-3.035, 8.756, -10.749], [-3.038, 2.942, -10.71], [-0.002, 2.937, -10.709], [1.518, 5.856, -10.079], [-1.516, 5.856, -10.072], [-4.557, 5.848, -10.07], [-0.003, 0.058, -9.028], [-3.036, 5.869, -9.026], [0.002, 5.87, -9.024], [-3.036, 8.72, -8.846], [-3.039, 2.911, -8.822], [-0.002, 2.912, -8.823], [-1.526, 8.753, -7.802], [1.526, 2.945, -7.805], [-1.52, 2.946, -7.791], [-3.04, 11.571, -7.06], [-3.04, 5.764, -7.059], [0.0, 5.761, -7.058], [-4.559, 4.563, -6.966], [1.521, 4.561, -6.964], [-1.52, 4.564, -6.961], [-1.521, 7.153, -6.873], [-4.557, 7.153, -6.875], [1.518, 7.15, -6.87], [-3.039, 5.966, -5.05], [0.002, 0.158, -5.052], [0.001, 5.967, -5.05], [-3.038, 8.578, -4.931], [0.0, 2.77, -4.931], [0.0, 8.578, -4.931], [-1.519, 7.369, -4.864], [-4.557, 7.369, -4.864], [-1.519, 1.561, -4.864], [-3.038, 4.38, -4.054], [-3.038, 10.188, -4.054], [0.0, 4.38, -4.054], [-1.519, 4.423, -3.02], [-4.557, 4.423, -3.02], [1.519, 4.423, -3.02], [-1.519, 7.234, -2.931], [-4.557, 7.234, -2.931], [1.519, 7.234, -2.931], [0.0, 7.276, -1.897], [-3.038, 7.276, -1.897], [0.0, 1.469, -1.897], [-1.519, 4.288, -1.087], [-1.519, 10.096, -1.087], [1.519, 4.288, -1.087], [0.0, 3.079, -1.02], [-3.038, 3.079, -1.02], [-3.038, 8.886, -1.02], [0.0, 5.69, -0.913], [-3.038, 5.69, -0.913], [-3.038, 11.498, -0.913], [-1.519, 4.504, 0.913], [-4.557, 4.504, 0.913], [1.519, 4.504, 0.913], [-1.519, 7.116, 1.02], [-4.557, 7.116, 1.02], [1.519, 7.116, 1.02], [0.0, 5.907, 1.087], [-3.038, 5.907, 1.087], [0.0, 0.099, 1.087], [-1.519, 2.918, 1.897], [-1.519, 8.726, 1.897], [1.519, 2.918, 1.897], [0.0, 2.961, 2.931], [-3.038, 2.961, 2.931], [-3.038, 8.769, 2.931], [0.0, 5.772, 3.02], [-3.038, 5.772, 3.02], [-3.038, 11.58, 3.02], [1.519, 5.814, 4.054], [-1.519, 5.814, 4.054], [-4.557, 5.814, 4.054], [0.0, 2.826, 4.864], [0.0, 8.634, 4.864], [-3.038, 8.634, 4.864], [-4.557, 7.424, 4.931], [-1.519, 1.616, 4.931], [-1.519, 7.424, 4.931], [1.518, 4.229, 5.054], [-1.518, 4.229, 5.053], [-1.519, 10.037, 5.053], [-3.036, 8.849, 6.872], [0.0, 3.039, 6.876], [-3.036, 3.04, 6.874], [-3.038, 5.627, 6.964], [-3.04, 11.439, 6.966], [0.001, 5.629, 6.971], [-4.559, 4.431, 7.06], [-1.519, 4.429, 7.059], [1.52, 4.43, 7.06], [-3.034, 7.247, 7.793], [-0.003, 1.44, 7.806], [0.008, 7.249, 7.805], [-4.552, 7.276, 8.825], [-1.517, 7.279, 8.826], [1.52, 7.276, 8.846], [-1.522, 10.132, 9.028], [-1.524, 4.326, 9.026], [1.524, 4.328, 9.029], [-0.0, 4.347, 10.066], [-3.042, 4.337, 10.076], [-3.036, 10.148, 10.084], [-4.554, 7.254, 10.711], [-1.518, 7.252, 10.716], [1.516, 7.247, 10.751], [-3.038, 5.986, 10.966], [0.008, 2.71, 10.979], [-0.008, 5.984, 10.973], [0.012, 0.175, 10.983], [-3.04, 8.511, 11.001], [-0.008, 8.516, 11.005], [-4.242, 4.541, 13.879], [-1.272, 1.641, 13.926], [1.075, 3.971, 13.91], [-2.006, 6.842, 14.213], [-4.65, 7.204, 14.379], [-1.536, 4.245, 14.461], [2.755, 5.381, 15.49], [-0.37, 8.376, 15.606], [0.813, 3.742, 16.506], [-2.098, 6.685, 17.032], [-2.373, 9.372, 17.216], [0.73, 6.407, 17.207], [-4.802, 6.958, 16.931], [-1.799, 4.058, 17.013], [-0.549, 2.231, 18.517], [-3.764, 5.124, 18.642], [-2.063, 6.77, 19.795], [0.899, 3.855, 19.939], [0.626, 6.501, 19.985], [-2.47, 9.38, 20.133], [-2.793, 3.298, 20.424], [-5.792, 6.218, 20.38], [-4.205, 7.88, 21.696], [-1.06, 4.918, 21.606], [0.51, 6.525, 22.997], [-2.552, 9.433, 23.024]]}, "structure_relaxed_in_r2scan": {"lattice_angstrom": [[3.038, 5.808, 0.0], [-6.077, 5.808, 0.0], [2.706, -3.002, 40.438]], "species": ["Te", "Te", "Rh", "Rh", "Rh", "Rh", "Rh", "Rh", "Te", "Te", "Te", "Te", "O", "O", "O", "O", "O", "O", "Ga", "Ga", "Ga", "Ga", "Ga", "Ga", "O", "O", "O", "O", "O", "O", "Ga", "Ga", "Ga", "Ga", "Ga", "Ga", "O", "O", "O", "O", "O", "O", "O", "O", "O", "O", "O", "O", "Ga", "Ga", "Ga", "Ga", "Ga", "Ga", "O", "O", "O", "O", "O", "O", "Ga", "Ga", "Ga", "Ga", "Ga", "Ga", "O", "O", "O", "O", "O", "O", "O", "O", "O", "O", "O", "O", "Ga", "Ga", "Ga", "Ga", "Ga", "Ga", "O", "O", "O", "O", "O", "O", "Ga", "Ga", "Ga", "Ga", "Ga", "Ga", "O", "O", "O", "O", "O", "O", "O", "O", "O", "O", "O", "O", "Ga", "Ga", "Ga", "Ga", "Ga", "Ga", "O", "O", "O", "O", "O", "O", "Ga", "Ga", "Ga", "Ga", "Ga", "Ga", "O", "O", "O", "O", "O", "O", "Te", "Te", "Te", "Te", "Rh", "Rh", "Rh", "Rh", "Rh", "Rh", "Te", "Te", "Te", "Te", "Rh", "Rh", "Te", "Te", "Rh", "Rh", "Te", "Te", "Rh", "Rh", "Te", "Te"], "cartesian_positions_angstrom": [[-2.848, 6.11, -17.014], [0.371, 3.268, -17.248], [-2.33, 3.493, -16.592], [-5.566, 6.468, -17.073], [-1.176, 7.592, -15.624], [2.042, 4.571, -15.709], [-2.915, 5.79, -14.502], [0.012, 2.916, -14.737], [-2.568, 3.204, -14.005], [-5.555, 6.16, -14.27], [-3.315, 8.441, -14.008], [-0.208, 5.493, -14.02], [-1.512, 7.48, -10.963], [-1.511, 1.674, -10.95], [-4.566, 7.478, -10.949], [1.513, 4.194, -10.942], [-1.512, 10.005, -10.942], [-1.511, 4.192, -10.912], [-3.036, 8.742, -10.733], [-3.035, 2.93, -10.706], [0.002, 2.928, -10.689], [1.52, 5.841, -10.068], [-1.515, 5.848, -10.06], [-4.556, 5.839, -10.061], [-0.001, 0.045, -9.006], [-3.036, 5.86, -9.006], [0.004, 5.861, -9.004], [-3.037, 8.719, -8.824], [-3.036, 2.909, -8.808], [0.002, 2.909, -8.798], [-1.522, 8.753, -7.798], [1.528, 2.946, -7.794], [-1.52, 2.946, -7.786], [-3.037, 11.569, -7.053], [-3.038, 5.761, -7.053], [0.002, 5.76, -7.052], [-4.557, 4.56, -6.947], [1.522, 4.56, -6.944], [-1.518, 4.563, -6.943], [-1.52, 7.15, -6.861], [-4.554, 7.149, -6.86], [1.52, 7.148, -6.858], [-3.038, 5.971, -5.035], [0.002, 0.164, -5.035], [-0.0, 5.972, -5.034], [-3.038, 8.578, -4.931], [0.0, 2.77, -4.931], [0.0, 8.578, -4.931], [-1.519, 7.369, -4.864], [-4.557, 7.369, -4.864], [-1.519, 1.561, -4.864], [-3.038, 4.38, -4.054], [-3.038, 10.188, -4.054], [0.0, 4.38, -4.054], [-1.519, 4.423, -3.02], [-4.557, 4.423, -3.02], [1.519, 4.423, -3.02], [-1.519, 7.234, -2.931], [-4.557, 7.234, -2.931], [1.519, 7.234, -2.931], [0.0, 7.276, -1.897], [-3.038, 7.276, -1.897], [0.0, 1.469, -1.897], [-1.519, 4.288, -1.087], [-1.519, 10.096, -1.087], [1.519, 4.288, -1.087], [0.0, 3.079, -1.02], [-3.038, 3.079, -1.02], [-3.038, 8.886, -1.02], [0.0, 5.69, -0.913], [-3.038, 5.69, -0.913], [-3.038, 11.498, -0.913], [-1.519, 4.504, 0.913], [-4.557, 4.504, 0.913], [1.519, 4.504, 0.913], [-1.519, 7.116, 1.02], [-4.557, 7.116, 1.02], [1.519, 7.116, 1.02], [0.0, 5.907, 1.087], [-3.038, 5.907, 1.087], [0.0, 0.099, 1.087], [-1.519, 2.918, 1.897], [-1.519, 8.726, 1.897], [1.519, 2.918, 1.897], [0.0, 2.961, 2.931], [-3.038, 2.961, 2.931], [-3.038, 8.769, 2.931], [0.0, 5.772, 3.02], [-3.038, 5.772, 3.02], [-3.038, 11.58, 3.02], [1.519, 5.814, 4.054], [-1.519, 5.814, 4.054], [-4.557, 5.814, 4.054], [0.0, 2.826, 4.864], [0.0, 8.634, 4.864], [-3.038, 8.634, 4.864], [-4.557, 7.424, 4.931], [-1.519, 1.616, 4.931], [-1.519, 7.424, 4.931], [1.518, 4.223, 5.035], [-1.518, 4.223, 5.034], [-1.519, 10.031, 5.034], [-3.038, 8.854, 6.857], [-0.001, 3.044, 6.862], [-3.036, 3.043, 6.86], [-3.038, 5.631, 6.937], [-3.039, 11.444, 6.943], [0.002, 5.634, 6.948], [-4.558, 4.434, 7.051], [-1.518, 4.433, 7.049], [1.521, 4.435, 7.051], [-3.036, 7.247, 7.783], [-0.008, 1.44, 7.801], [0.007, 7.248, 7.8], [-4.554, 7.278, 8.802], [-1.521, 7.283, 8.806], [1.518, 7.278, 8.831], [-1.521, 10.139, 9.001], [-1.524, 4.334, 8.999], [1.526, 4.336, 9.001], [0.0, 4.354, 10.046], [-3.041, 4.343, 10.057], [-3.036, 10.154, 10.064], [-4.556, 7.259, 10.695], [-1.519, 7.256, 10.703], [1.518, 7.259, 10.747], [-3.04, 5.996, 10.922], [0.012, 2.712, 10.925], [-0.008, 5.993, 10.931], [0.01, 0.183, 10.943], [-3.039, 8.514, 10.956], [-0.012, 8.52, 10.958], [-4.234, 4.596, 13.891], [-1.29, 1.736, 13.956], [1.076, 4.022, 13.908], [-2.008, 6.885, 14.171], [-4.649, 7.244, 14.382], [-1.504, 4.322, 14.652], [2.774, 5.412, 15.52], [-0.503, 8.479, 15.616], [0.864, 3.74, 16.498], [-1.963, 6.562, 17.006], [-2.439, 9.375, 17.224], [0.75, 6.332, 17.269], [-4.684, 6.922, 16.904], [-1.852, 3.954, 17.155], [-0.436, 2.14, 18.454], [-3.794, 5.089, 18.748], [-1.978, 6.75, 19.728], [0.877, 3.805, 20.014], [0.712, 6.474, 19.994], [-2.523, 9.365, 20.35], [-2.882, 3.281, 20.622], [-5.735, 6.218, 20.317], [-4.404, 7.872, 21.859], [-1.061, 4.942, 21.591], [0.634, 6.467, 23.116], [-2.56, 9.492, 23.096]]}}], "notes_on_the_results": {"notes": ["the search could add or remove atoms at the chemical potentials given, as if from a reservoir, and the interface energy includes what that gained; had the two crystals been their only source, with pure elements left over, the same cells would give 0.90 J/m², or less if those elements reacted in turn", "the valence edge is the highest level on the k-mesh, without spin–orbit coupling, so the gap and the hole barrier may be a little over this method's converged values"]}, "run_times": ["structure search with the learned potential PET-MAD, 4 runs (158 to 202 atoms): 840 to 1,448 s each on 16 vCPUs (AMD EPYC).", "r²SCAN relaxation, 4 runs (158 to 202 atoms): 196 to 419 s each on 16 vCPUs (AMD EPYC, Intel Xeon).", "r²SCAN single point (202 atoms): 2,996 s on 16 vCPUs (Intel Xeon).", "r²SCAN single point, 3 runs (158 to 202 atoms): 154 to 233 s each on 16 vCPUs (AMD EPYC, Intel Xeon)."]}